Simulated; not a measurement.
{"formula": "RbAgI4", "space_group": "C2/m", "property": "effective masses", "method": {"name": "r²SCAN+rVV10 without spin–orbit coupling or phonons, as the bare bands' conductivity masses, averaged over each edge's carriers at 300 K", "program": "The DFT code and BoltzTraP2 26.3.1", "known_error": "In our tests against HSE06 with spin–orbit coupling, r²SCAN's mean masses were 8% off for the electrons of 12 semiconductors and 13% off for the holes of nine, which were mostly too light."}, "notes": ["A carrier's mass is the harmonic mean over directions.", "The distance to the next band is the least at one k-point, among the states within 0.1 eV of the edge.", "Spin–orbit coupling on its heavy atoms can change the masses markedly.", "Coordinates of k are in the reciprocal axes of the conventional cell.", "The remaining notes are on the crystal's structure and ground state.", "The gap of a halide in r²SCAN+rVV10 is typically 25 to 35% too narrow, by our tests.", "With spin–orbit coupling a gap in r²SCAN+rVV10 is usually too narrow, so it needn't be nearer the real one than the gap without."], "structure": {"cell": {"a": 9.767, "b": 6.361, "c": 8.28, "beta": 82.15}, "sites": [["Rb", "2a", 0, 0, 0], ["Ag", "2d", 0, 0.5, 0.5], ["I", "4i", 0.1231, 0, 0.5698], ["I", "4i", 0.3764, 0, 0.8135]], "relaxed_in": "r²SCAN+rVV10", "starting_structure": "a calculated one from the Alexandria database"}, "values": {"electron_mass_mₑ": 0.54, "electron_masses_by_direction_mₑ": {"at 2° from [101]": 0.19, "along b": 4.9, "at 12° from [10−1]": 6.6}, "electron_density_of_states_mass_mₑ": 1.6, "effective_density_of_conduction_states_at_300_K_per_cm3": 5.3e+19, "conduction_bottom_at": "zone-boundary point k = (0, 0, 0.5)", "distance_to_the_next_conduction_band_eV": 1.87, "hole_mass_mₑ": 0.84, "hole_masses_by_direction_mₑ": {"at 7° from [101]": 0.37, "along b": 2.0, "at 16° from [10−1]": 2.6}, "hole_density_of_states_mass_mₑ": 2.5, "effective_density_of_valence_states_at_300_K_per_cm3": 1e+20, "valence_top_at": "zone-boundary point k = (1, 0, 0.5)", "distance_to_the_next_valence_band_eV": 0.0}, "ground_state": {"method": "r²SCAN+rVV10", "program": "dft", "energy_above_hull_meV_per_atom": 76, "magnetic_order": "none"}, "run_times": {"this_property": ["r²SCAN+rVV10 single point with band energies (6 atoms, 36 k-points, bands at 60 k-points): 27 s on 4 vCPUs (Intel Xeon).", "r²SCAN+rVV10 single point with band energies, 5 runs (6 atoms, 36 k-points): from 8 s (bands at 291 k-points) to 19 s (bands at 320 k-points) on 16 vCPUs (Intel Xeon), summing to 65 s.", "BoltzTraP2, band interpolation and Boltzmann transport (6 atoms, 4 bands, 716 irreducible k-points): 27 s on 4 vCPUs (AMD EPYC).", "Together these used 21 vCPU-minutes."]}}